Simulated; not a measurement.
{"formula": "TlHgIrF6", "space_group": "P-31c", "property": "spin–orbit splittings at the band edges", "method": {"name": "r²SCAN with spin–orbit coupling", "program": "dft", "known_error": "In our tests on 11 semiconductors with no atom heavier than tellurium, r²SCAN's split-off energies were typically 5% under the measured ones (in Carrier and Wei, arXiv:cond-mat/0403409), while its gaps are usually too narrow, and its spin splittings have had only one test against measurement (Sakano et al., arXiv:1205.3005)."}, "notes": ["The bands, and so the gap, were made self-consistent with spin–orbit coupling, with no atom moved.", "The crystal has an inversion, which with time reversal keeps every level twofold, so no band's spins are split.", "Coordinates of k are in the reciprocal axes of the conventional cell.", "The remaining notes are on the crystal's structure and ground state.", "In our tests on compounds of Rh, Ir, Pd, Pt or Au with oxygen or a halogen, the gap in r²SCAN was typically 30 to 50% narrower than HSE06's, which may itself be too wide.", "With spin–orbit coupling a gap in r²SCAN is usually too narrow, so it needn't be nearer the real one than the gap without."], "structure": {"cell": {"a": 6.008, "c": 10.656}, "sites": [["Tl", "2b", 0, 0, 0], ["Hg", "2c", "1/3", "2/3", 0.25], ["Ir", "2d", "2/3", "1/3", 0.25], ["F", "12i", 0.0454, 0.3875, 0.6529]], "relaxed_in": "r²SCAN", "starting_structure": "a calculated one from the Alexandria database"}, "values": {"r²SCAN_gap_without_the_coupling_eV": 1.27, "r²SCAN_gap_with_the_coupling_eV": 0.95, "valence_top_at": "near k = (0.67, −0.33, 0.33)", "conduction_bottom_at": "Γ", "valence_spin_splitting_meV": 0, "valence_spin_splitting_coefficient_α_eV_Å": 0, "conduction_spin_splitting_meV": 0, "conduction_spin_splitting_coefficient_α_eV_Å": 0}, "ground_state": {"method": "r²SCAN", "program": "dft", "energy_above_hull_meV_per_atom": 44, "magnetic_order": "none"}, "notes_on_the_results": {"notes": ["Without the coupling, neither edge is a threefold level that lies clear of the other bands, so no split-off energy is given."]}, "run_times": {"this_property": ["r²SCAN+SOC single point with band energies (18 atoms, 48 k-points, with a search for the band edges over many further k-points): 16 s on 16 vCPUs (Intel Xeon)."]}}